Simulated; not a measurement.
{"formula": "Hf4NiAuP2", "space_group": "Pm", "property": "Mössbauer parameters", "of": {"nucleus": "197Au"}, "method": {"name": "r²SCAN", "program": "dft", "known_error": "Those of linear gold(I) were 11 to 38% too small, and those of square-planar gold(III) up to 1.9 mm/s off, most of all where the measured one is near zero."}, "notes": ["Spin–orbit coupling is left out, which can move the gradients at and beside Hf and Au. In our tests it moved some heavy elements' by next to nothing, and Bi's in Bi₂Se₃ by over half.", "Where the asymmetry is near 1, the signs and Vzz's axis say little.", "The line was fitted to shifts from −1.47 to +2.45 mm/s, so one outside that range may be further off."], "structure": {"cell": {"a": 5.279, "b": 3.617, "c": 7.666, "beta": 109.83}, "sites": [["Hf", "1a", 0, 0, 0], ["Hf", "1a", 0.4864, 0, 0.455], ["Hf", "1b", 0.0526, 0.5, 0.6137], ["Hf", "1b", 0.5538, 0.5, 0.1322], ["Ni", "1a", 0.9224, 0, 0.3451], ["Au", "1b", 0.6408, 0.5, 0.7567], ["P", "1a", 0.3779, 0, 0.8569], ["P", "1b", 0.129, 0.5, 0.2649]], "relaxed_in": "r²SCAN", "starting_structure": "a calculated one from the Open Quantum Materials Database"}, "values": {"sites": {"Au": {"isomer_shift_mm_per_s": null, "quadrupole_splitting_mm_per_s": 3.41, "Vzz_1e21_V_per_m2": 28.1, "asymmetry": 0.96, "Vzz_axis": "along b"}}}, "ground_state": {"method": "r²SCAN", "program": "dft", "energy_above_hull_meV_per_atom": 87, "magnetic_order": "none"}, "notes_on_the_results": {"notes": ["The parameters are for atoms at rest. Velocities are for the γ ray of 77.3 keV. The splitting has the sign of eQVzz, for the ground level's tabulated quadrupole moment Q of +547 mb (Stone, IAEA, INDC(NDS)-0833, 2021).", "At Au the isomer shift comes out as +6.40 mm/s.", "By Löwdin's projections in the DFT code, Au's d orbitals hold 9.42 electrons, and dxy + dx²−y² − (dxz + dyz)/2 − dz² is −0.04, with z along the axis of Vzz. These counts move charge from anions to cations, so they compare only between sites with like neighbours, and to about 0.03 electron. A positive imbalance makes Vzz more positive, but uneven p orbitals, which aren't counted, often outweigh it.", "The isomer shift is against a source in Pt, from the density at the nucleus by a straight line that is fitted to the measured shifts of 12 sites. It misses those by nearly a fifth of their range, so the shift isn't given as a value."]}, "run_times": {"this_property": ["r²SCAN single point with electric field gradients (8 atoms, 2,992 k-points): 3.0 min on 16 vCPUs (Intel Xeon).", "r²SCAN single point with electric field gradients on a coarser k-mesh as a check (8 atoms, 1,350 k-points): 3.1 min on 4 vCPUs (Intel Xeon).", "r²SCAN single point (8 atoms, 630 k-points): 60 s on 16 vCPUs (Intel Xeon).", "Together these used 77 vCPU-minutes."]}}